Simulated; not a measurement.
{"formula": "Ba3SnO", "space_group": "Imma", "property": "electric field gradients and quadrupole couplings", "method": {"name": "r²SCAN+rVV10", "program": "dft", "known_error": "In our tests on 74 crystals, 83 quadrupole couplings of various elements lay typically 10% from the measured ones, and within 25% four times in five, though small ones can be far off."}, "notes": ["The gradients are for atoms at rest. Vzz is the tensor's principal value of largest size. A coupling is the size of eQVzz/h, for the isotope's tabulated quadrupole moment Q (Stone, IAEA, INDC(NDS)-0833, 2021). A site's number counts its element's sites in the structure's order.", "Spin–orbit coupling is left out, which can move the gradients at and beside Sn. In our tests it moved some heavy elements' by next to nothing, and Bi's in Bi₂Se₃ by over half."], "caution": "Some of these results are doubtful; see the notes after them.", "values": {"sites": {"Ba1": {"Vzz_1e21_V_per_m2": -11.6, "asymmetry": 0.02, "isotope": "137Ba", "quadrupole_coupling_size_MHz": 66.3, "highest_NQR_line_MHz": 33.2}, "Ba2": {"Vzz_1e21_V_per_m2": -11.7, "asymmetry": 0.0, "isotope": "137Ba", "quadrupole_coupling_size_MHz": 66.8, "highest_NQR_line_MHz": 33.4}, "Sn": {"Vzz_1e21_V_per_m2": 0.13, "asymmetry": 0.93}, "O": {"Vzz_1e21_V_per_m2": -0.03}}}, "structure": {"cell": {"a": 7.687, "b": 10.868, "c": 7.695}, "sites": [["Ba", "4e", 0, 0.25, 0.0229], ["Ba", "8g", 0.25, 0.5115, 0.25], ["Sn", "4e", 0, 0.25, 0.5002], ["O", "4a", 0, 0, 0]], "relaxed_in": "r²SCAN+rVV10", "starting_structure": "a calculated one from the Alexandria database"}, "ground_state": {"method": "r²SCAN+rVV10", "program": "dft", "energy_above_hull_meV_per_atom": 0, "magnetic_order": "none"}, "notes_on_the_results": {"notes": ["By Löwdin's projections, O's p orbital along the axis of Vzz holds 1.66 electrons, and the two across it 1.66 each on average. These counts move charge from anions to cations, so they compare only between sites with like neighbours, and to about 0.03 electron. In our tests an imbalance of under 0.2 electron followed the gradient poorly.", "At Ba1, Ba2 and Sn, a coarser mesh of k-points may change the gradient by up to a quarter, or by 0.04 × 10²¹ V/m² where it is small.", "At O the asymmetry comes out as 0.79, with Vzz at 45° to its shortest bond (to Ba), and 17O's coupling and highest NQR line as 0.016 and 0.004 MHz. Only Vzz is given as a value, and it shows only that the gradient is near zero, since in a metal so small a one may be mostly the k-mesh's noise.", "Where the asymmetry is near 1, Vzz's sign and axis say little.", "The remaining notes are on the crystal's structure and ground state.", "The ground state's bands, in r²SCAN+rVV10, touch or overlap only slightly, and that functional can close a real gap."]}, "run_times": {"this_property": ["r²SCAN+rVV10 single point with electric field gradients, 2 runs (10 atoms): 14 s (576 k-points) and 20 s (11×11×11 k-mesh) on 16 vCPUs (AMD EPYC).", "r²SCAN+rVV10 single point (10 atoms, 300 k-points): 8 s on 16 vCPUs (AMD EPYC).", "Together these used 11 vCPU-minutes."]}}